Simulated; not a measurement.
{"formula": "Ta5Ge3", "space_group": "I4/mcm", "property": "relaxed structure and ground state", "method": {"name": "LDA", "program": "dft", "in_general": "The crystal is relaxed with density functional theory in a plane-wave PAW code, using LDA, the local density approximation, with spin. DFT starts from a learned potential's guess (PET-MAD or PET-OMat) where that lies near the starting structure, and from the starting structure too where the guess goes far. A few collinear magnetic orders are tried wherever a moment survives, and the relaxation keeps the starting symmetry unless such an order lowers it. All this is at 0 K, for perfectly ordered crystals, without zero-point energy, spin–orbit coupling, a Hubbard U or long-range dispersion forces.", "caveats": ["Its PAW files were made for PBE, and in tests two programs' LDA formation energies typically differed by 0.01 eV per atom, and by 0.02 in oxides."]}, "values": {"volume_Å3_per_atom": 15.93, "density_g_per_cm3": 14.63, "formation_energy_eV_per_atom": -0.432, "band_gap_eV": 0.0, "magnetic_order": "none"}, "structure": {"cell": {"a": 6.553, "c": 11.867}, "sites": [["Ta", "4c", 0, 0, 0], ["Ta", "16l", 0.1606, 0.6606, 0.154], ["Ge", "4a", 0, 0, 0.25], ["Ge", "8h", 0.3637, 0.8637, 0]], "relaxed_in": "LDA", "starting_structure": "a calculated one from the Materials Project", "before_relaxation": {"space_group": "I4/mcm", "cell": {"a": 6.635, "c": 12.017}, "sites": [["Ta", "4c", 0, 0, 0], ["Ta", "16l", 0.1608, 0.6608, 0.1538], ["Ge", "4a", 0, 0, 0.25], ["Ge", "8h", 0.3641, 0.8641, 0]]}}, "notes_on_the_results": {"notes": ["Relaxed Ta₅Ge₃: space group I4/mcm, 16 atoms in the primitive cell, 15.93 Å³ per atom, 14.63 g/cm³", "Neighbours: Ta1 has 6 Ge (4 at 2.55 and 2 at 2.97 Å) and 8 Ta at 3.07 Å. Ta2 has 5 Ge (1 at 2.62, 2 at 2.67 and 2 at 2.71 Å) and 10 Ta (6 at 2.82 to 3.10 and 4 at 3.48 Å). Ge1 has 10 Ta (8 at 2.71 and 2 at 2.97 Å). Ge2 has 1 Ge at 2.53 Å and 8 Ta (2 at 2.55, 2 at 2.62 and 4 at 2.67 Å).", "Formation energy: −0.432 eV per atom, from bcc Ta (space group Im-3m) and Ge (space group Fd-3m).", "Magnetism: no moments. No lower state came from starting with parallel spins.", "Band gap (LDA): none, so it is a metal. The density of states at the Fermi level, averaged over about 0.1 eV, is 0.40 per eV per atom."]}, "run_times": {"this_calculation": ["LDA single point, 5 runs (16 atoms): from 12 s (147 k-points, light settings) to 33 s (432 k-points) on 4 vCPUs (AMD EPYC), summing to 97 s.", "LDA relaxation (16 atoms, 144 k-points, 5 steps): 29 s on 4 vCPUs (AMD EPYC).", "LDA single point with band energies (16 atoms, 200 k-points, bands at 90 k-points): 8 s on 16 vCPUs (AMD EPYC).", "Together these used 11 vCPU-minutes."]}}